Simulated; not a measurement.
{"formula": "BiAs2", "space_group": "C2/m", "property": "one free layer's structure and bands, and the energy to peel it off the crystal", "method": {"name": "r²SCAN+rVV10, with HSE06 for the gap that is marked so", "program": "dft", "known_error": "In our tests its exfoliation energies lay within the wide scatter of measurements for three crystals and 35% under the one measurement for a fourth, the gaps of 11 monolayers were on average a fifth narrower than tunnelling spectra give on a substrate (which itself narrows them), and the ionisation energies of three dichalcogenides were within 0.15 eV of the usual values on a substrate, so that with the narrow gaps their affinities came out 0.4 to 0.6 eV too large, while wide-gap BN's ionisation energy was 1.5 eV too small. Those tests were all without HSE06."}, "notes": ["Here k is in the reciprocal vectors of the layer's cell.", "The layer's other figures leave out spin–orbit coupling.", "The layer was relaxed with about 14 Å of vacuum between its images, keeping its symmetry, and wasn't tested for distortions or unstable vibrations. Its cell is converged to about 0.3% by its stress, with any steps made between relaxations in fixed cells.", "The space group and the ground state are the bulk crystal's, as are the sizes of the errors in the later notes, though their warnings about the method hold for the layer too."], "caution": "Some of these results are doubtful; see the notes after them.", "values": {"exfoliation_energy_meV_per_Å2": 30.9, "exfoliation_energy_meV_per_atom": 151, "layer_band_gap_eV": 0.31, "layer_gap_is_direct": false, "layer_least_direct_gap_eV": 0.61, "layer_valence_top_at": "Γ", "layer_conduction_bottom_at": "k = (0, 0.5)", "layer_band_gap_hse06_eV": 0.59, "layer_band_gap_with_spin_orbit_eV": 0.2, "layer_ionisation_energy_eV": 4.02, "layer_electron_affinity_eV": 3.7, "layer_magnetic_order": "none", "layer_thickness_between_outermost_nuclei_Å": 3.77, "layer_strain_when_freed_percent": {"least": -1.2, "greatest": -0.3}, "layer_spacing_in_the_crystal_Å": 5.62, "shortest_contact_between_layers_Å": 3.41}, "structure": {"free_layer": {"layer_group_in_its_standard_setting": "c2/m11", "cell": {"a": 3.895, "b": 7.668, "gamma": 104.71}, "columns": ["element", "x", "y", "height_Å"], "atoms": [["Bi", 0.6071, 0.2143, -1.887], ["Bi", 0.3929, 0.7857, 1.887], ["As", 0.9854, 0.9708, -1.195], ["As", 0.2964, 0.5928, -0.452], ["As", 0.7036, 0.4072, 0.452], ["As", 0.0146, 0.0292, 1.195]], "relaxed_in": "r²SCAN+rVV10"}, "bulk_crystal": {"cell": {"a": 11.414, "b": 3.908, "c": 8.61, "beta": 120.81}, "sites": [["Bi", "4i", 0.0466, 0, 0.2445], ["As", "4i", 0.2356, 0, 0.8968], ["As", "4i", 0.3939, 0, 0.5012]], "relaxed_in": "r²SCAN+rVV10", "starting_structure": "a calculated one from the Open Quantum Materials Database"}}, "ground_state": {"method": "r²SCAN+rVV10", "program": "dft", "energy_above_hull_meV_per_atom": 61, "magnetic_order": "none"}, "notes_on_the_results": {"notes": ["Where the edges lie is less sure than the gap, since other valleys may come close.", "In HSE06, by the DFT code, at the same positions and without spin–orbit coupling, the layer's gap is 0.59 eV, indirect by 0.28 eV. The crystal's gap in HSE06 is zero.", "In the DFT code's r²SCAN+rVV10, the layer's gap is 0.20 eV with spin–orbit coupling and 0.31 eV without. The gaps alone don't show whether it has inverted the bands.", "The shortest contact between the crystal's layers is Bi–As, which may be partly a chemical bond, unlike those in the van der Waals crystals of our tests."]}, "run_times": {"this_property": ["r²SCAN+rVV10 single point, 8 runs (6 atoms, 1,176 k-points): 19 to 27 s each on 16 vCPUs (AMD EPYC), summing to 3.0 min.", "r²SCAN+rVV10 single point, 3 runs (6 atoms, cell with vacuum): from 10 s (40 k-points) to 37 s (98 k-points) on 4 vCPUs (AMD EPYC), summing to 62 s.", "r²SCAN+rVV10 relaxation in a fixed cell, 4 runs (6 atoms, 98 k-points, cell with vacuum): from 15 s (5 steps) to 16 s (6 steps) on 16 vCPUs (AMD EPYC), summing to 62 s.", "r²SCAN+rVV10 single point with band energies, 2 runs (6 atoms, 32 k-points, bands at 89 k-points, cell with vacuum): 13 to 15 s each on 16 vCPUs (AMD EPYC).", "r²SCAN+rVV10 single point with band energies, 2 runs (6 atoms, 32 k-points, bands at 20 k-points, cell with vacuum): 16 to 24 s each on 4 vCPUs (AMD EPYC).", "HSE06 single point with band energies (6 atoms, 40 k-points, bands at 2 k-points, cell with vacuum): 24 s on 32 vCPUs (AMD EPYC).", "HSE06 single point with band energies (6 atoms, 108 k-points, bands at 5 k-points): 18 s on 16 vCPUs (AMD EPYC).", "r²SCAN+rVV10+SOC single point with band energies, 2 runs (6 atoms, 40 k-points, cell with vacuum): 13 s (bands at 10 k-points) and 14 s (with a search for the band edges over many further k-points) on 16 vCPUs (AMD EPYC).", "Together these used 1.7 vCPU-hours."]}}